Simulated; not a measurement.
{"formula": "Sr2ScZn3Sn4", "space_group": "P-4m2", "property": "optical response and colour of a metal", "method": {"name": "r²SCAN", "program": "dft", "known_error": "In our tests on 21 metals, its reflectance near 633 nm missed the measured one by 4 percentage points in the median, but by 19 to 28 in copper, TiN and AuAl₂, and in an earlier test by 38 in VN."}, "notes": ["The spectrum is that of independent particles, without local fields or spin–orbit coupling. The free electrons' damping isn't calculated, but taken as 0.1 eV. The transitions between bands are smeared by 0.1 eV, and their lifetimes, which would smooth peaks and dips, are left out.", "A reflectance is a flat surface's at normal incidence, and the colour is that of its mirror reflection in daylight. They and ε are means over polarisations. The film is free-standing and has that mean ε, and the sunlight is AM1.5G. The sphere is far smaller than the wavelength, and a value for a range is a mean over photon energy. The dip is the lowest clear local minimum from 390 to 750 nm, and its place is only rough.", "The lowest plasmon is taken as the first energy at which ε₁ rises through zero with an ε₂ under 2, or under 5 if that zero is sharp. The strongest peak of energy loss can lie far higher. Over 8 eV ε₁ often grazes zero, so the plasmon can be many eV wide, and another zero could have counted. Its energy hasn't been tested against measurement."], "values": {"unscreened_plasma_energy_of_free_electrons_eV": 4.35, "least_unscreened_plasma_energy_over_polarisations_eV": 1.3, "polarisation_of_plasmon_and_onset": "across c", "lowest_plasmon_eV": 12.15, "interband_onset_eV": null, "reflectance_percent": {"450 nm": 47, "550 nm": 49, "633 nm": 52, "650 nm": 53}, "permittivity_at_633_nm": {"ε1": 0.95, "ε2": 21}, "dip_in_reflectance": {"wavelength_nm": 460, "reflectance_percent": 47}, "interband_ε2": {"0.5 eV": 26, "0.75 eV": 17, "1 eV": 11, "1.25 eV": 14, "1.5 eV": 22, "2 eV": 20, "3 eV": 18, "5 eV": 5.7}, "colour_CIELAB": {"L*": 76, "a*": 0, "b*": 2, "C*": 2}, "sunlight_absorbed_by_an_opaque_piece_percent": 45, "daylight_through_a_10_nm_film_percent": 25, "width_of_hyperbolic_range_eV": 0.61, "absorption_of_a_small_sphere_in_water_um2_per_um3": {"400 to 700 nm": 14, "700 to 1350 nm": 6.0}, "mean_interband_ε2_from_800_to_2500_nm": 17}, "structure": {"cell": {"a": 4.687, "c": 11.634}, "sites": [["Sr", "2g", 0, 0.5, 0.2651], ["Sc", "1a", 0, 0, 0], ["Zn", "1b", 0.5, 0.5, 0], ["Zn", "2g", 0, 0.5, 0.6292], ["Sn", "1c", 0.5, 0.5, 0.5], ["Sn", "1d", 0, 0, 0.5], ["Sn", "2g", 0, 0.5, 0.8578]], "relaxed_in": "r²SCAN", "starting_structure": "a calculated one from the Alexandria database"}, "ground_state": {"method": "r²SCAN", "program": "dft", "energy_above_hull_meV_per_atom": 50, "magnetic_order": "none"}, "notes_on_the_results": {"notes": ["The free electrons' plasma energy is 4.35 eV (5.3 across c and 1.3 along c). The plasmon is given for light polarised across c, where the crystal conducts best. That polarisation's ε₁ first rises through zero at 1.37 eV, but with an ε₂ of 15 that is too damped to count as a plasmon. The lowest zero that is sharp, or has little loss, is the plasmon at 12.15 eV.", "Up to 8 eV, the mean ε₂ of the transitions between bands has local peaks of 29 at 0.6 eV, 25 at 1.7 eV and 19 at 3.0 eV. For light polarised across c, the ε₂ of the transitions between bands is already over 1 at 0.3 eV, the lowest energy that is looked at, so no onset is given. A clear window, in which it stays under 1 just above the plasmon, is looked for only where the plasmon lies under 5 eV.", "At 633 nm, by axis, ε is 1.0 + 15i across c and 0.77 + 32i along c. Depending on the polarisation, it reflects 48% across c and 60% along c, a contrast of 13 points by the unrounded values.", "The absorption of a small sphere of it in water has no strong, clear peak between 0.5 and 5 eV, but rises to 92 μm² per μm³ by 5 eV. The sphere's plasmon needs ε₁ near −3.5 and a small ε₂.", "From 0.39 eV to 1.00 eV the crystal is hyperbolic: ε₁ is negative for one polarisation and positive for another, and in both larger in size than ε₂. The loss matters least at 0.84 eV, where ε is −32 + 20i across c and 26 + 8.1i along c. Its lower end is set by the positive ε₁, and just beyond it ε is 14 + 15i along c. Its upper end is set by the negative ε₁, and just beyond it ε is −14 + 15i across c."]}, "run_times": {"this_property": ["r²SCAN single point with independent-particle optics (10 atoms, 256 k-points, 128-point k-mesh for the optics, 149 bands, k·p interpolation between the k-points): 1.8 min on 4 vCPUs (AMD EPYC)."]}}